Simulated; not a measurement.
{"formula": "La3FeInS7", "space_group": "P6_3", "property": "effective masses", "method": {"name": "r²SCAN without spin–orbit coupling or phonons, as the bare bands' conductivity masses, averaged over each edge's carriers at 300 K", "program": "The DFT code and BoltzTraP2 26.3.1", "known_error": "We have no test on magnets or on bands as narrow as its electrons' and holes', whose masses depend strongly on the functional, and whose real carriers often hop as small polarons."}, "notes": ["A carrier's mass is the harmonic mean over directions.", "The distance to the next band is the least at one k-point, among the states within 0.1 eV of the edge.", "The masses are averaged over magnetic domains.", "Spin–orbit coupling on its heavy atoms can change the masses markedly.", "The moments are held in their order, which a real crystal may have lost at 300 K. Another order, even of nearly the same energy, can halve or double a heavy mass.", "Values are capped at 50 mₑ. A heavier mass is only rough, and the interpolation's noise can make it far too light.", "The remaining notes are on the crystal's structure and ground state.", "r²SCAN can choose the wrong magnetic order, or give one to a crystal that really has none."], "caution": "Some of these results are doubtful; see the notes after them.", "structure": {"cell": {"a": 10.179, "c": 6.337}, "sites": [["La", "6c", 0.1497, 0.3737, 0], ["Fe", "2a", 0, 0, 0.3109], ["In", "2b", "1/3", "2/3", 0.4275], ["S", "2b", "1/3", "2/3", 0.8067], ["S", "6c", 0.0829, 0.5683, 0.2613], ["S", "6c", 0.0939, 0.2268, 0.5722]], "relaxed_in": "r²SCAN", "starting_structure": "a measured one from the Crystallography Open Database"}, "values": {"electron_mass_mₑ": 6.8, "electron_masses_by_direction_mₑ": {"in the ab plane": "over 50", "along c": 2.4}, "electron_density_of_states_mass_mₑ": 7.1, "effective_density_of_conduction_states_at_300_K_per_cm3": 4.8e+20, "conduction_bottom_at": "L", "distance_to_the_next_conduction_band_of_its_spin_eV": 0.19, "hole_mass_mₑ": 4.8, "hole_masses_by_direction_mₑ": {"in the ab plane": 47, "along c": 1.7}, "hole_density_of_states_mass_mₑ": 5.9, "effective_density_of_valence_states_at_300_K_per_cm3": 3.6e+20, "valence_top_at": "M", "distance_to_the_next_valence_band_of_its_spin_eV": 0.79}, "ground_state": {"method": "r²SCAN", "program": "dft", "energy_above_hull_meV_per_atom": 13, "magnetic_order": "antiferromagnetic", "kind_of_order_is_decided_in_this_method": false}, "notes_on_the_results": {"notes": ["Electrons, whose edge lies at L: 66 mₑ in the ab plane and 2.42 along c, with a harmonic mean of 6.77. Their density-of-states mass, with all bands and valleys, is 7.11 mₑ. At the edge's own wavevector, the next band of its spin lies 0.30 eV higher. Among the states within 0.1 eV of the edge, that vertical distance falls to about 0.19 eV.", "The gap of these bands, 0.79 eV, is well under HSE06's, 2.65, but HSE06 can overstate the gaps of such compounds, so either may be the nearer.", "The remaining notes are on the crystal's structure and ground state.", "The magnetic order is undecided, since the states that were compared may fill their orbitals differently.", "A distortion to a lower symmetry strains the crystal by up to 0.6% and shifts atoms by up to 0.04 Å, which is averaged out in the structure that is given.", "Without a U, the gap in r²SCAN of a compound with moments on an open d shell can be several times too narrow."]}, "run_times": {"this_property": ["r²SCAN single point with band energies, 5 runs (24 atoms, 72 k-points, spin-polarised): from 3.4 min (bands at 152 k-points) to 5.9 min (bands at 320 k-points) on 16 vCPUs (AMD EPYC), summing to 22 min.", "BoltzTraP2, band interpolation and Boltzmann transport (24 atoms, 6 bands, 463 irreducible k-points): 5 s on 4 vCPUs (AMD EPYC).", "Together these used 5.8 vCPU-hours."]}}